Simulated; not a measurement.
{"formula": "WO3", "space_group": "P-1", "property": "Seebeck coefficient against doping and temperature", "of": {"carriers": "electrons"}, "method": {"name": "Boltzmann equation at a constant relaxation time, on HSE06's bands with spin–orbit coupling, as our own script fitted them to its levels and r²SCAN's", "program": "The DFT code and BoltzTraP2 26.3.1"}, "notes": ["BoltzTraP2 interpolated the bands from 501 k-points that symmetry leaves distinct, and misses further points near the edges by about 1 meV.", "Each mass is that of one parabolic band with as many electrons and the same conductivity or Seebeck coefficient.", "While one sign of carrier conducts, the coefficient depends on how the relaxation time changes with energy, and not on its length. The second set of values has scattering in proportion to the density of states, which in doped crystals missed measurements by more, nearly always falling short, and sometimes had the wrong sign.", "The highest power factor is sought among the dopings of 10¹⁷ to 10²¹ per cm³ that give the coefficient the carriers' own sign, and leave the Fermi level within 0.5 eV of the gap.", "Doping only moves the Fermi level in the static crystal's bands, which is crude at 10²¹ per cm³. Phonon drag and polarons are left out, and whether the crystal can be so doped or so heated isn't calculated.", "The remaining notes are on the crystal's structure and ground state.", "The gap in r²SCAN is typically 20 to 30% too narrow, by our tests."], "caution": "Some of these results are doubtful; see the notes after them.", "structure": {"cell": {"a": 7.361, "b": 7.525, "c": 7.734, "alpha": 89.02, "beta": 89.31, "gamma": 89.33}, "sites": [["W", "2i", 0.2429, 0.022, 0.284], ["W", "2i", 0.2488, 0.5244, 0.2167], ["W", "2i", 0.2514, 0.5292, 0.7192], ["W", "2i", 0.257, 0.0267, 0.7815], ["O", "2i", -0.0001, 0.9667, 0.2828], ["O", "2i", 0.0019, 0.4663, 0.7805], ["O", "2i", 0.2178, 0.5351, 0.4947], ["O", "2i", 0.2154, 0.0342, 1.0052], ["O", "2i", 0.2169, 0.2586, 0.276], ["O", "2i", 0.214, 0.7588, 0.7693], ["O", "2i", 0.2855, 0.7589, 0.2246], ["O", "2i", 0.2835, 0.2585, 0.731], ["O", "2i", 0.2823, 0.488, 0.9947], ["O", "2i", 0.2843, 0.9871, 0.5054], ["O", "2i", 0.4979, 0.4655, 0.282], ["O", "2i", 0.4996, 0.0331, 0.2153]], "relaxed_in": "r²SCAN", "starting_structure": "a measured one from the Crystallography Open Database"}, "values": {"net_doping_per_cm3": [1e+18, 1e+19, 1e+20, 1e+21], "seebeck_coefficient_microvolt_per_K": {"300 K": [-560, -362, -165, -27], "600 K": [-621, -422, -225, -58], "900 K": [-659, -461, -263, -89]}, "seebeck_coefficient_with_scattering_by_density_of_states_microvolt_per_K": {"300 K": [-529, -334, -155, -7], "600 K": [-605, -407, -212, -25], "900 K": [-638, -439, -241, -47]}, "seebeck_coefficient_by_axis_microvolt_per_K": {"best conducting": {"300 K": [-558, -360, -164, -28], "600 K": [-621, -422, -225, -60], "900 K": [-660, -461, -264, -90]}, "second": {"300 K": [-565, -366, -167, -21], "600 K": [-621, -422, -223, -46], "900 K": [-654, -455, -257, -72]}, "third": {"300 K": [-471, -276, -106, -190], "600 K": [-683, -491, -338, -249], "900 K": [-888, -692, -502, -260]}}, "conductivity_over_relaxation_time_1e18_per_ohm_m_s": {"300 K": [0.054, 0.54, 5.5, 50], "600 K": [0.054, 0.54, 5.4, 49], "900 K": [0.053, 0.53, 5.2, 47]}, "conductivity_over_relaxation_time_by_axis_1e18_per_ohm_m_s": {"best conducting": {"300 K": [0.091, 0.92, 9.3, 85], "600 K": [0.091, 0.91, 9.1, 83], "900 K": [0.089, 0.89, 8.8, 81]}, "second": {"300 K": [0.069, 0.69, 7.2, 63], "600 K": [0.07, 0.71, 7.1, 59], "900 K": [0.068, 0.68, 6.7, 56]}, "third": {"300 K": [0.0009, 0.0085, 0.054, 1.3], "600 K": [0.00065, 0.0065, 0.062, 3.2], "900 K": [0.0014, 0.014, 0.15, 5.2]}}, "fermi_level_above_the_conduction_band_bottom_eV": {"300 K": [-0.1, -0.04, 0.04, 0.28], "600 K": [-0.25, -0.13, 0.0, 0.27], "900 K": [-0.42, -0.24, -0.05, 0.26]}, "conductivity_mass_in_electron_masses": {"300 K": [0.52, 0.52, 0.51, 0.57], "600 K": [0.52, 0.52, 0.52, 0.58], "900 K": [0.53, 0.54, 0.54, 0.6]}, "seebeck_mass_in_electron_masses": {"300 K": [1.7, 1.7, 1.5, 0.88], "600 K": [1.3, 1.3, 1.3, 0.99], "900 K": [1.2, 1.2, 1.2, 1.1]}, "highest_power_factor_over_relaxation_time_1e10_W_per_m_K2_s": {"300 K": 15, "600 K": 30, "900 K": 45}, "doping_at_that_power_factor_per_cm3": {"300 K": 1e+20, "600 K": 2e+20, "900 K": 3e+20}, "seebeck_coefficient_at_that_power_factor_microvolt_per_K": {"300 K": -165, "600 K": -166, "900 K": -164}, "gap_of_these_bands_eV": 2.95}, "ground_state": {"method": "r²SCAN", "program": "dft", "energy_above_hull_meV_per_atom": 0, "magnetic_order": "none"}, "notes_on_the_results": {"notes": ["The bands are r²SCAN's, corrected by a fit to HSE06's own levels at 37 k-points. Near the edges the fit misses a point that is left out of it by about 1 meV, on average.", "The bands have a gap of 2.95 eV, against a gap of 2.06 eV in r²SCAN with spin–orbit coupling.", "Within 0.3 eV of their bottom, the conduction bands have minima at Γ (one valley) and at Γ (one valley, 0.02 eV higher).", "The values without an axis are for grains of all orientations side by side. In so low a symmetry the axes are the conductivity's principal ones, which are found anew at each doping and temperature. It can conduct under 5% as well along the third as it does at best, so the coefficient there is of little use."], "on_the_method": {"known_error": "In our only tests with gaps over 1 eV in r²SCAN, on three oxides and TiCoSb, whose gaps reach 2.2 eV, it fell short of all 14 measured coefficients, typically by a third."}}, "run_times": {"this_property": ["r²SCAN+SOC single point with band energies, 11 runs (32 atoms, 3×3×3 k-mesh): from 34 s (bands at 7 k-points) to 92 s (bands at 55 k-points) on 16 vCPUs (AMD EPYC), summing to 13 min.", "Gaussian-process model of a hybrid's correction to the bands, 3 runs: 5 to 8 s each on 4 vCPUs (AMD EPYC), summing to 19 s.", "HSE06+SOC single point with band energies, 5 runs (32 atoms, 12 k-points, bands at 6 k-points, light settings): 2.6 to 3.3 min each on 32 vCPUs (AMD EPYC), summing to 15 min.", "BoltzTraP2, band interpolation and Boltzmann transport (32 atoms, 30 bands, 501 irreducible k-points): 8 s on 4 vCPUs (AMD EPYC).", "BoltzTraP2, band interpolation and search for valleys (32 atoms, 30 bands, 501 irreducible k-points): 5 s on 4 vCPUs (AMD EPYC).", "Together these used 11 vCPU-hours."]}}